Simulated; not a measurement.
{"formula": "Ba2Mg(OH)6", "space_group": "P2_1/c", "property": "electric field gradients and quadrupole couplings", "method": {"name": "r²SCAN", "program": "dft", "known_error": "In our tests on 74 crystals, 83 quadrupole couplings of various elements lay typically 10% from the measured ones, and within 25% four times in five, though small ones can be far off."}, "notes": ["The gradients are for atoms at rest. Vzz is the tensor's principal value of largest size. A coupling is the size of eQVzz/h, for the isotope's tabulated quadrupole moment Q (Stone, IAEA, INDC(NDS)-0833, 2021). A site's number counts its element's sites in the structure's order.", "Our tests had no ²H. Where water or a CH₃, NH₃ or NH₄ group turns, a measured coupling is an average, and can be far smaller.", "The remaining notes are on the crystal's structure and ground state.", "The gap in r²SCAN is typically 20 to 30% too narrow, by our tests."], "values": {"sites": {"Ba": {"Vzz_1e21_V_per_m2": -5.98, "asymmetry": 0.49, "isotope": "137Ba", "quadrupole_coupling_size_MHz": 34.1, "highest_NQR_line_MHz": 17.7}, "Mg": {"Vzz_1e21_V_per_m2": -0.97, "asymmetry": 0.62, "Vzz_axis": "towards a neighbouring O", "isotope": "25Mg", "quadrupole_coupling_size_MHz": 4.67, "highest_NQR_line_MHz": 1.32}, "O1": {"Vzz_1e21_V_per_m2": 12.8, "asymmetry": 0.12, "isotope": "17O", "quadrupole_coupling_size_MHz": 7.93, "highest_NQR_line_MHz": 2.37}, "O2": {"Vzz_1e21_V_per_m2": 12.9, "asymmetry": 0.04, "isotope": "17O", "quadrupole_coupling_size_MHz": 7.98, "highest_NQR_line_MHz": 2.39}, "O3": {"Vzz_1e21_V_per_m2": 12.7, "asymmetry": 0.1, "isotope": "17O", "quadrupole_coupling_size_MHz": 7.85, "highest_NQR_line_MHz": 2.35}, "H1": {"Vzz_1e21_V_per_m2": 4.2, "asymmetry": 0.01, "isotope": "2H", "quadrupole_coupling_size_MHz": 0.29, "highest_NQR_line_MHz": 0.218}, "H2": {"Vzz_1e21_V_per_m2": 4.33, "asymmetry": 0.0, "isotope": "2H", "quadrupole_coupling_size_MHz": 0.299, "highest_NQR_line_MHz": 0.225}, "H3": {"Vzz_1e21_V_per_m2": 4.3, "asymmetry": 0.03, "isotope": "2H", "quadrupole_coupling_size_MHz": 0.297, "highest_NQR_line_MHz": 0.225}}}, "structure": {"cell": {"a": 6.299, "b": 6.078, "c": 10.128, "beta": 126.24}, "sites": [["Ba", "4e", 0.2685, 0.0421, 0.7579], ["Mg", "2a", 0, 0, 0], ["O", "4e", 0.1766, -0.002, 0.2553], ["O", "4e", 0.2383, 0.739, 0.0376], ["O", "4e", 0.3086, 0.217, 0.0435], ["H", "4e", 0.2624, 0.167, 0.4654], ["H", "4e", 0.2598, 0.6764, 0.9587], ["H", "4e", 0.3554, 0.556, 0.8201]], "relaxed_in": "r²SCAN", "starting_structure": "a guess, made by putting other elements into another crystal's structure, and relaxing or resizing it with learned potentials"}, "ground_state": {"method": "r²SCAN", "program": "dft", "energy_above_hull_meV_per_atom": 0, "magnetic_order": "none"}, "run_times": {"this_property": ["r²SCAN single point with electric field gradients (30 atoms, 120 k-points): 9 s on 16 vCPUs (Intel Xeon)."]}}